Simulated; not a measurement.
{"formula": "ScTiAg4", "space_group": "P4/mmm", "property": "electric field gradients and quadrupole couplings", "method": {"name": "r²SCAN", "program": "dft", "known_error": "In our tests on 74 crystals, none a known magnet or with a U, 83 quadrupole couplings lay typically 10% from the measured ones, but small ones can be far off, and in four salts with nearly degenerate d orbitals Fe's Mössbauer splittings were mostly 1.6 to 3 times too large."}, "notes": ["The gradients are for atoms at rest. Vzz is the tensor's principal value of largest size. A coupling is the size of eQVzz/h, for the isotope's tabulated quadrupole moment Q (Stone, IAEA, INDC(NDS)-0833, 2021). A site's number counts its element's sites in the structure's order.", "The gradients are those of the magnetic state, whose order, uneven filling of the orbitals or slight distortion can give a site a gradient or an asymmetry that the structure's symmetry forbids. Where it makes a site's atoms differ, the largest is given. An NQR line leaves out the hyperfine field of that order, which would split it.", "The remaining notes are on the crystal's structure and ground state.", "r²SCAN can give a metal moments that are too large, or that the real one lacks, and can choose the wrong order."], "caution": "Some of these results are doubtful; see the notes after them.", "values": {"sites": {"Sc": {"Vzz_1e21_V_per_m2": 1.04, "asymmetry": 0.0, "Vzz_axis": "along c (towards a neighbouring Ag)", "isotope": "45Sc", "quadrupole_coupling_size_MHz": 5.54, "highest_NQR_line_MHz": 1.19}, "Ti": {"Vzz_1e21_V_per_m2": 2.12, "asymmetry": 0.0, "isotope": "49Ti", "quadrupole_coupling_size_MHz": 12.7, "highest_NQR_line_MHz": 2.72}, "Ag1": {"Vzz_1e21_V_per_m2": -1.7, "asymmetry": 0.0}, "Ag2": {"Vzz_1e21_V_per_m2": -5.3, "asymmetry": 0.0}}}, "structure": {"cell": {"a": 3.464, "c": 8.865}, "sites": [["Sc", "1a", 0, 0, 0], ["Ti", "1d", 0.5, 0.5, 0.5], ["Ag", "2g", 0, 0, 0.3374], ["Ag", "2h", 0.5, 0.5, 0.1721]], "relaxed_in": "r²SCAN", "starting_structure": "a calculated one from the Open Quantum Materials Database"}, "ground_state": {"method": "r²SCAN", "program": "dft", "energy_above_hull_meV_per_atom": 51, "magnetic_order": "antiferromagnetic"}, "notes_on_the_results": {"notes": ["At Ti, Ag1 and Ag2, a coarser mesh of k-points may change the gradient by up to a quarter, or by 0.04 × 10²¹ V/m² where it is small."]}, "run_times": {"this_property": ["r²SCAN single point with electric field gradients, 2 runs (12 atoms, spin-polarised): 37 s (392 k-points) and 68 s (900 k-points) on 16 vCPUs (AMD EPYC)."]}}